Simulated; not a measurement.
{"formula": "LaFeO3", "space_group": "Pnma", "property": "infrared spectrum", "method": {"name": "r²SCAN+U (U = 2.5 eV on Fe), from the harmonic vibrations at Γ and the Born charges, with those charges from Berry phases, and with the electronic permittivity in HSE06", "program": "dft", "known_error": "In our tests of r²SCAN on 200 measured infrared and Raman lines of 41 crystals, half of the frequencies were within 1.6% and nine in ten within 7%, soft ones worst, but no intensity was compared with a measurement; none of those tests was on a magnet."}, "notes": ["In our tests HSE06's electronic permittivity was 5% below the measured one in MnO, and 7 to 25% below PBEsol+U's in four oxides.", "By symmetry, the optical modes are 7Ag + 5B1g + 7B2g + 5B3g, seen in Raman spectra alone; 9B1u + 7B2u + 9B3u, seen in infrared spectra alone; and 8Au, seen in neither.", "The lines are at their harmonic, transverse frequencies. Stability away from Γ wasn't calculated. Intensities are areas, averaged over directions and for a mole of the formula as it's written. A relative one has the largest as 100, and is null where symmetry forbids the line. Brackets give the direction of the field that is absorbed. Only the main shares of the kinetic energy are given. A line with no motion named may still stretch bonds.", "The remaining notes are on the crystal's structure and ground state.", "In our tests on oxides, the gap in r²SCAN with a U missed measured ones by 0.5 eV on average, and was about as often too wide as too narrow.", "r²SCAN+U can choose the wrong magnetic order, or give one to a crystal that really has none."], "caution": "Some of these results are doubtful; see the notes after them.", "values": {"infrared_active_lines": 25, "strongest_line_cm-1": 266, "its_intensity_km_per_mol": 687, "total_intensity_km_per_mol": 5533, "highest_polar_longitudinal_frequency_cm-1": 650, "lines": [{"frequency_cm-1": 84, "symmetry": "Au", "relative_intensity": null, "raman_active": false, "kinetic_energy": "La 93%"}, {"frequency_cm-1": 85, "symmetry": "Ag", "relative_intensity": null, "raman_active": true, "kinetic_energy": "La 87%"}, {"frequency_cm-1": 103, "symmetry": "B2g", "relative_intensity": null, "raman_active": true, "kinetic_energy": "La 97%"}, {"frequency_cm-1": 107, "symmetry": "B1u (∥ c)", "relative_intensity": 0, "raman_active": false, "kinetic_energy": "La 85%"}, {"frequency_cm-1": 111, "symmetry": "B3u (∥ a)", "relative_intensity": 3, "raman_active": false, "kinetic_energy": "La 80%, Fe 16%"}, {"frequency_cm-1": 129, "symmetry": "Ag", "relative_intensity": null, "raman_active": true, "kinetic_energy": "La 66%, O 34%"}, {"frequency_cm-1": 136, "symmetry": "B3g", "relative_intensity": null, "raman_active": true, "kinetic_energy": "La 98%"}, {"frequency_cm-1": 140, "symmetry": "B2g", "relative_intensity": null, "raman_active": true, "kinetic_energy": "La 99%"}, {"frequency_cm-1": 142, "symmetry": "B1g", "relative_intensity": null, "raman_active": true, "kinetic_energy": "O 85%, La 15%"}, {"frequency_cm-1": 156, "symmetry": "B3u (∥ a)", "relative_intensity": 57, "raman_active": false, "kinetic_energy": "La 42%, O 34%, Fe 24%"}, {"frequency_cm-1": 156, "symmetry": "B2u (∥ b)", "relative_intensity": 55, "raman_active": false, "kinetic_energy": "O 42%, La 37%, Fe 21%"}, {"frequency_cm-1": 164, "symmetry": "B1u (∥ c)", "relative_intensity": 51, "raman_active": false, "kinetic_energy": "La 39%, O 34%, Fe 27%"}, {"frequency_cm-1": 166, "symmetry": "Au", "relative_intensity": null, "raman_active": false, "kinetic_energy": "Fe 64%, O 31%"}, {"frequency_cm-1": 168, "symmetry": "B2g", "relative_intensity": null, "raman_active": true, "kinetic_energy": "O 98%"}, {"frequency_cm-1": 168, "symmetry": "B2u (∥ b)", "relative_intensity": 0, "raman_active": false, "kinetic_energy": "Fe 73%, O 24%"}, {"frequency_cm-1": 171, "symmetry": "B1g", "relative_intensity": null, "raman_active": true, "kinetic_energy": "La 75%, O 25%"}, {"frequency_cm-1": 181, "symmetry": "Ag", "relative_intensity": null, "raman_active": true, "kinetic_energy": "O 55%, La 45%"}, {"frequency_cm-1": 202, "symmetry": "Au", "relative_intensity": null, "raman_active": false, "kinetic_energy": "Fe 96%"}, {"frequency_cm-1": 233, "symmetry": "B3u (∥ a)", "relative_intensity": 8, "raman_active": false, "kinetic_energy": "O 64%, Fe 36%"}, {"frequency_cm-1": 240, "symmetry": "B1u (∥ c)", "relative_intensity": 5, "raman_active": false, "kinetic_energy": "O 61%, Fe 34%"}, {"frequency_cm-1": 250, "symmetry": "Au", "relative_intensity": null, "raman_active": false, "kinetic_energy": "O 77%, Fe 23%"}, {"frequency_cm-1": 256, "symmetry": "B3u (∥ a)", "relative_intensity": 66, "raman_active": false, "kinetic_energy": "O 58%, Fe 41%"}, {"frequency_cm-1": 260, "symmetry": "B1u (∥ c)", "relative_intensity": 99, "raman_active": false, "kinetic_energy": "O 55%, Fe 44%"}, {"frequency_cm-1": 266, "symmetry": "B2u (∥ b)", "relative_intensity": 100, "raman_active": false, "kinetic_energy": "Fe 61%, O 39%"}, {"frequency_cm-1": 273, "symmetry": "Ag", "relative_intensity": null, "raman_active": true, "kinetic_energy": "O 100%"}, {"frequency_cm-1": 284, "symmetry": "B3u (∥ a)", "relative_intensity": 80, "raman_active": false, "kinetic_energy": "Fe 55%, O 45%"}, {"frequency_cm-1": 294, "symmetry": "B2u (∥ b)", "relative_intensity": 42, "raman_active": false, "kinetic_energy": "O 68%, Fe 30%"}, {"frequency_cm-1": 301, "symmetry": "B3u (∥ a)", "relative_intensity": 4, "raman_active": false, "kinetic_energy": "Fe 52%, O 34%"}, {"frequency_cm-1": 303, "symmetry": "Ag", "relative_intensity": null, "raman_active": true, "kinetic_energy": "O 99%"}, {"frequency_cm-1": 304, "symmetry": "Au", "relative_intensity": null, "raman_active": false, "kinetic_energy": "O 71%, Fe 28%"}, {"frequency_cm-1": 307, "symmetry": "B3g", "relative_intensity": null, "raman_active": true, "kinetic_energy": "O 98%"}, {"frequency_cm-1": 310, "symmetry": "B1u (∥ c)", "relative_intensity": 1, "raman_active": false, "kinetic_energy": "Fe 82%, O 17%"}, {"frequency_cm-1": 310, "symmetry": "Au", "relative_intensity": null, "raman_active": false, "kinetic_energy": "Fe 81%, O 18%", "motion": "stretches Fe–O"}, {"frequency_cm-1": 310, "symmetry": "B2u (∥ b)", "relative_intensity": 30, "raman_active": false, "kinetic_energy": "Fe 88%", "motion": "stretches Fe–O"}, {"frequency_cm-1": 322, "symmetry": "B1u (∥ c)", "relative_intensity": 97, "raman_active": false, "kinetic_energy": "O 86%"}, {"frequency_cm-1": 329, "symmetry": "B1g", "relative_intensity": null, "raman_active": true, "kinetic_energy": "O 93%"}, {"frequency_cm-1": 335, "symmetry": "B2g", "relative_intensity": null, "raman_active": true, "kinetic_energy": "O 99%"}, {"frequency_cm-1": 343, "symmetry": "B1u (∥ c)", "relative_intensity": 3, "raman_active": false, "kinetic_energy": "Fe 52%, O 42%"}, {"frequency_cm-1": 391, "symmetry": "B3u (∥ a)", "relative_intensity": 4, "raman_active": false, "kinetic_energy": "O 66%, Fe 30%"}, {"frequency_cm-1": 406, "symmetry": "B2g", "relative_intensity": null, "raman_active": true, "kinetic_energy": "O 99%"}, {"frequency_cm-1": 413, "symmetry": "B1u (∥ c)", "relative_intensity": 0, "raman_active": false, "kinetic_energy": "O 86%"}, {"frequency_cm-1": 416, "symmetry": "B3g", "relative_intensity": null, "raman_active": true, "kinetic_energy": "O 100%"}, {"frequency_cm-1": 421, "symmetry": "Ag", "relative_intensity": null, "raman_active": true, "kinetic_energy": "O 100%", "motion": "stretches Fe–O"}, {"frequency_cm-1": 426, "symmetry": "B3g", "relative_intensity": null, "raman_active": true, "kinetic_energy": "O 100%", "motion": "stretches Fe–O"}, {"frequency_cm-1": 428, "symmetry": "B1g", "relative_intensity": null, "raman_active": true, "kinetic_energy": "O 100%", "motion": "stretches Fe–O"}, {"frequency_cm-1": 438, "symmetry": "Ag", "relative_intensity": null, "raman_active": true, "kinetic_energy": "O 100%", "motion": "stretches Fe–O"}, {"frequency_cm-1": 490, "symmetry": "Au", "relative_intensity": null, "raman_active": false, "kinetic_energy": "O 96%", "motion": "stretches Fe–O"}, {"frequency_cm-1": 492, "symmetry": "B2g", "relative_intensity": null, "raman_active": true, "kinetic_energy": "O 100%"}, {"frequency_cm-1": 499, "symmetry": "B3u (∥ a)", "relative_intensity": 11, "raman_active": false, "kinetic_energy": "O 80%, Fe 20%"}, {"frequency_cm-1": 503, "symmetry": "B2u (∥ b)", "relative_intensity": 1, "raman_active": false, "kinetic_energy": "O 97%", "motion": "stretches Fe–O"}, {"frequency_cm-1": 517, "symmetry": "B3u (∥ a)", "relative_intensity": 30, "raman_active": false, "kinetic_energy": "O 96%", "motion": "stretches Fe–O"}, {"frequency_cm-1": 522, "symmetry": "Au", "relative_intensity": null, "raman_active": false, "kinetic_energy": "O 97%", "motion": "stretches Fe–O"}, {"frequency_cm-1": 524, "symmetry": "B2u (∥ b)", "relative_intensity": 33, "raman_active": false, "kinetic_energy": "O 98%", "motion": "stretches Fe–O"}, {"frequency_cm-1": 544, "symmetry": "B1u (∥ c)", "relative_intensity": 25, "raman_active": false, "kinetic_energy": "O 98%", "motion": "stretches Fe–O"}, {"frequency_cm-1": 593, "symmetry": "B1g", "relative_intensity": null, "raman_active": true, "kinetic_energy": "O 98%", "motion": "stretches Fe–O"}, {"frequency_cm-1": 638, "symmetry": "B2g", "relative_intensity": null, "raman_active": true, "kinetic_energy": "O 100%", "motion": "stretches Fe–O"}, {"frequency_cm-1": 666, "symmetry": "B3g", "relative_intensity": null, "raman_active": true, "kinetic_energy": "O 100%", "motion": "stretches Fe–O"}]}, "structure": {"cell": {"a": 5.588, "b": 7.869, "c": 5.557}, "sites": [["La", "4c", 0.0328, 0.25, 0.4928], ["Fe", "4a", 0, 0, 0], ["O", "4c", 0.4838, 0.25, 0.5769], ["O", "8d", 0.2154, 0.541, 0.716]], "relaxed_in": "r²SCAN+U (U = 2.5 eV on Fe)", "starting_structure": "a measured one from the Crystallography Open Database"}, "measured": ["The measured highest Raman-active phonon that isn't an LO mode is 642 cm⁻¹, at 80 K, by Raman scattering, on a powder (Weber et al., arXiv:1609.07987, 2016).", "A measured frequency includes anharmonicity, which a harmonic one leaves out, and a mode that the measurement doesn't see can lie higher."], "ground_state": {"method": "r²SCAN+U", "program": "dft", "energy_above_hull_meV_per_atom": 0, "magnetic_order": "antiferromagnetic"}, "notes_on_the_results": {"notes": ["The second strongest line, at 260 cm⁻¹, is 99% as strong as the strongest, so a small error could make them change places.", "The Born charges, as means over directions and each element's atoms, are 4.27 for La, 4.00 for Fe and −2.76 for O."]}, "run_times": {"this_property": ["r²SCAN+U finite-difference Γ-point phonons with their ground state (20 atoms, 72 k-points, spin-polarised): 10 min on 16 vCPUs (AMD EPYC).", "r²SCAN+U single point with Berry-phase polarisation, 18 runs (20 atoms, 144 k-points, spin-polarised): 77 s to 2.9 min each on 16 vCPUs, summing to 39 min.", "HSE06 single point (20 atoms, 24 k-points, spin-polarised): 35 s on 16 vCPUs (AMD EPYC).", "HSE06 DFPT permittivity and Born charges with their ground state (20 atoms, 24 k-points, spin-polarised): 12 min on 32 vCPUs (AMD EPYC).", "Together these used 20 vCPU-hours."]}}